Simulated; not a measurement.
{"formula": "C15H8F3NO2", "space_group": "Cc", "property": "effective masses", "method": {"name": "r²SCAN+rVV10 without spin–orbit coupling or phonons, as the bare bands' conductivity masses, averaged over each edge's carriers at 300 K", "program": "The DFT code and BoltzTraP2 26.3.1"}, "notes": ["A carrier's mass is the harmonic mean over directions.", "The distance to the next band is the least at one k-point, among the states within 0.1 eV of the edge.", "A density-of-states mass gives the effective density of states at 300 K, and can lie under the conductivity mass where a band isn't parabolic.", "Values are capped at 50 mₑ. A heavier mass is only rough, and the interpolation's noise can make it far too light.", "Coordinates of k are in the reciprocal axes of the conventional cell.", "The remaining notes are on the crystal's structure and ground state.", "In a crystal of molecules, the gap in r²SCAN+rVV10 was typically 35 to 45% narrower than by G₀W₀ in our tests."], "structure": {"cell": {"a": 27.087, "b": 5.589, "c": 7.75, "beta": 95.44}, "sites": [["C", "4a", 0, 0.0156, 0], ["C", "4a", 0.0035, 0.4574, 0.8216], ["C", "4a", 0.0452, 0.1192, 0.9692], ["C", "4a", 0.047, 0.3369, 0.8816], ["C", "4a", 0.1674, 0.1918, 0.3124], ["C", "4a", 0.2226, 0.2057, 0.3243], ["C", "4a", 0.2457, 0.4088, 0.2655], ["C", "4a", 0.2505, 0.0168, 0.3991], ["C", "4a", 0.2971, 0.4224, 0.2805], ["C", "4a", 0.3018, 0.0292, 0.4144], ["C", "4a", 0.3247, 0.232, 0.3547], ["C", "4a", 0.4048, 0.4272, 0.4538], ["C", "4a", 0.4073, 0.0672, 0.3049], ["C", "4a", 0.4573, 0.3639, 0.4401], ["C", "4a", 0.4589, 0.1473, 0.3528], ["H", "4a", 0.0046, 0.3744, 0.2525], ["H", "4a", 0.0795, 0.0296, 0.0141], ["H", "4a", 0.0826, 0.4126, 0.8596], ["H", "4a", 0.2237, 0.4464, 0.7053], ["H", "4a", 0.2323, 0.1398, 0.9456], ["H", "4a", 0.316, 0.4237, 0.7327], ["H", "4a", 0.3242, 0.1158, 0.972], ["H", "4a", 0.4984, 0.3472, 0.0681], ["O", "4a", 0.3878, 0.4025, 0.0242], ["O", "4a", 0.3927, 0.109, 0.7253], ["N", "4a", 0.3769, 0.243, 0.3693], ["F", "4a", 0.1456, 0.3174, 0.1775], ["F", "4a", 0.1489, 0.2805, 0.4562], ["F", "4a", 0.1506, 0.0351, 0.7952]], "relaxed_in": "r²SCAN+rVV10", "starting_structure": "a measured one from the Crystallography Open Database"}, "values": {"electron_mass_mₑ": 4.4, "electron_masses_by_direction_mₑ": {"along c": 2.7, "along b": 3.3, "normal to the bc plane": "over 50"}, "electron_density_of_states_mass_mₑ": 4.1, "effective_density_of_conduction_states_at_300_K_per_cm3": 2.1e+20, "conduction_bottom_at": "Γ", "distance_to_the_next_conduction_band_eV": 0.19, "hole_mass_mₑ": 3.6, "hole_masses_by_direction_mₑ": {"along b": 2.2, "along c": 2.7, "normal to the bc plane": "over 50"}, "hole_density_of_states_mass_mₑ": 3.2, "effective_density_of_valence_states_at_300_K_per_cm3": 1.4e+20, "valence_top_at": "zone-boundary point k = (1, 0, 0)", "distance_to_the_next_valence_band_eV": 0.04}, "ground_state": {"method": "r²SCAN+rVV10", "program": "dft", "energy_above_hull_meV_per_atom": 269, "magnetic_order": "none"}, "notes_on_the_results": {"notes": ["The conduction band comes within 0.02 eV of its bottom at the zone-boundary point k = (1, 0, 0) too.", "Electrons, whose edge lies at Γ: 2.67 mₑ along c, 3.32 along b and 2500 normal to the bc plane, with a harmonic mean of 4.44. Their band comes within 0.02 eV of that edge at the zone-boundary point k = (1, 0, 0), where the gap counts as direct. Their density-of-states mass, with all bands and valleys, is 4.06 mₑ. At the edge's own wavevector, the next band lies 0.34 eV higher. Among the states within 0.1 eV of the edge, that vertical distance falls to about 0.19 eV.", "Holes, whose edge lies at the zone-boundary point k = (1, 0, 0): 2.21 mₑ along b, 2.70 along c and 59 normal to the bc plane, with a harmonic mean of 3.57. Their density-of-states mass, with all bands and valleys, is 3.17 mₑ. At the edge's own wavevector, the next band lies 0.11 eV lower. Among the states within 0.1 eV of the edge, that vertical distance falls to about 0.04 eV.", "The remaining notes are on the crystal's structure and ground state.", "Its volume ends 5% smaller than in the measured structure from which it began. The calculation leaves out thermal and zero-point expansion."], "on_the_method": {"known_error": "We have no test on crystals of molecules or on bands as narrow as its electrons' and holes', whose masses depend strongly on the functional, and whose real carriers often hop as small polarons."}}, "run_times": {"this_property": ["r²SCAN+rVV10 single point with band energies, 5 runs (58 atoms, 25 k-points): from 18 s (bands at 42 k-points) to 2.0 min (bands at 320 k-points) on 16 vCPUs, summing to 4.8 min.", "BoltzTraP2, band interpolation and Boltzmann transport (58 atoms, 6 bands, 158 irreducible k-points): 4 s on 4 vCPUs (Intel Xeon).", "Together these used 76 vCPU-minutes."]}}